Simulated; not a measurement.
{"material": "amorphous Al₆₀Si₂₃Ta₁₇ oxide", "family": "amorphous high-κ oxides", "design": {"base": "Al", "second": "Si", "second_percent": 23, "third": "Ta", "third_percent": 17, "fourth": null, "fourth_percent": 0, "nitrogen": 0}, "nominal_atomic_percent": {"Al": 21.54, "O": 64.09, "Si": 8.26, "Ta": 6.1}, "method": "The learned potential PET-MAD-S 1.6 cooled 6 melts of about 101 atoms (starting temperature 3400 to 4200 K) at 75 to 91 K/ps, with its pressure corrected to DFT's, to 45% of their starting temperature, and then to 300 K in a few ps. r²SCAN+rVV10 then relaxed each glass's atoms and volume at 0 K. Springs kept the hot anions from pairing. So fast a quench leaves more disorder than a real glass has, and the composition may really crystallise or unmix. VASP then calculated the cells in r²SCAN+rVV10 at one k-point, without spin. A cell counts as relaxed if no force is over 0.15 eV/Å. A learned potential proposes how the ions follow a strain or a field, and directions in which it slides are pinned. That can leave one cell's modulus a fifth too high. The moduli are Voigt's averages, an upper bound. Neighbours are counted within 1.32 times the cation's usual distance to its three nearest anions, and their means are over the cations. The mean bond length averages each kind of bond's median. The formation energy is from the elements' crystals and molecules, whose runs had their own cutoff and k-meshes, with no correction. The electrons' responses are plain r²SCAN's. The spectrum is of independent electrons on a finer mesh, with the empty bands raised by HSE06's shift. Tauc's line is fitted where α is 30,000 to 200,000 per cm, and no gap is given where it ends well below the cells' lowest transitions. The index is at 633 nm, from ε∞ in a finite field, with that spectrum's dispersion.", "check_against_measurements": {"summary": "Against measurements on dense films and bulk glasses of oxides and oxynitrides, this method's mean error, and its root-mean-square error in a change, were: density 1% low and 5% (45 cases); Young's modulus 18% low and 21% (29 cases); index 1% high and 3% (34 cases); dielectric constant κ 3% low and 37% (76 cases); Tauc gap 13% low and 23% (31 cases, and 1 with no value). Over amorphous materials of all sorts, they were 1% high and 2% for 50 bond lengths, and 1% high and 13% for 53 coordination numbers. No formation energy or thermal conductivity was compared.", "properties": {"density": {"bar": "met", "least_change_taken_as_resolved": "12%"}, "Young's modulus": {"bar": "missed, with an error in a change of 21% (23% among films), against a bar of 11% and 64% for predicting no change", "least_change_taken_as_resolved": "26%"}, "refractive index": {"bar": "missed, with an error in a change of 4.1% among films, against a bar of 3.5% and 19% for predicting no change", "least_change_taken_as_resolved": "7%"}, "dielectric constant κ": {"bar": "missed, with an error in a change of 37% (45% among films), against a bar of 15% and 90% for predicting no change", "least_change_taken_as_resolved": "57%"}, "Tauc gap": {"bar": "missed, with an error in a change of 23%, against a bar of 9% and 39% for predicting no change", "least_change_taken_as_resolved": "26%"}, "mean bond length": {"bar": "missed, with an error in a change of 2.7% among films, against a bar of 2% and 22% for predicting no change", "least_change_taken_as_resolved": "4%"}, "mean coordination number": {"bar": "missed, with an error in a change of 13% (15% among films), against a bar of 10% and 69% for predicting no change", "least_change_taken_as_resolved": "17%"}}}, "density_g_per_cm3": {"mean": 4.0, "standard_error": 0.036, "cells": 6}, "youngs_modulus_gpa": {"mean": 112.479, "standard_error": 3.444, "cells": 6}, "refractive_index": {"mean": 1.723, "standard_error": 0.008, "cells": 4}, "static_dielectric_constant": {"mean": 8.312, "standard_error": 0.362, "cells": 4}, "tauc_gap_ev": {"mean": 5.139, "standard_error": 0.123, "cells": 4}, "mean_coordination": {"mean": 4.573, "standard_error": 0.031, "cells": 6}, "mean_bond_length_angstrom": {"mean": 1.801, "standard_error": 0.005, "cells": 6}, "formation_energy_ev_per_atom": {"mean": -3.083, "standard_error": 0.005, "cells": 6}, "reuss_lower_bound_on_youngs_modulus_gpa": 104.697, "neighbours": {"Al": {"O": {"number": 4.519, "median_distance_angstrom": 1.804}}, "O": {"Al": {"number": 1.522, "median_distance_angstrom": 1.804}, "Si": {"number": 0.514, "median_distance_angstrom": 1.631}, "Ta": {"number": 0.527, "median_distance_angstrom": 1.959}}, "Si": {"O": {"number": 4.0, "median_distance_angstrom": 1.631}}, "Ta": {"O": {"number": 5.541, "median_distance_angstrom": 1.959}}}, "spectrum": {"note": "Near and below the gap it includes the defect states that so fast a quench leaves.", "photon_energy_ev": [4.1, 4.6, 5.1, 5.6, 6.1, 6.6, 7.1, 7.6, 8.1], "epsilon_2": [0.0, 0.0, 0.022, 0.189, 0.637, 1.237, 1.641, 1.734, 1.774]}, "notes_on_the_results": {"remarks": ["HSE06's highest filled and lowest empty levels at Γ, which may be a defect's, lie 4.88, 4.84, 4.46, 4.86 eV apart in the cells. It puts the six levels on each side of the gap 1.16 eV further apart, on average, than r²SCAN does.", "Tauc's line is fitted to the cells' mean r²SCAN spectrum of independent electrons, raised by that much, where α is 30,000 to 200,000 cm⁻¹. α first reaches 10,000 cm⁻¹ at 5.35 eV and 100,000 cm⁻¹ at 6.15 eV.", "The cells' own indices are 1.722, 1.702, 1.737, 1.730, and those cells' mean density is 4.029 g/cm³."]}, "run_times": ["melt and quench on the learned potential PET-MAD-S 1.6 (with VASP's single points, to correct its pressure), 6 runs (100 to 103 atoms): 4,440 to 6,679 s each on 4 vCPUs (AMD EPYC).", "r²SCAN+rVV10 relaxation in VASP, 6 runs (100 to 103 atoms): 294 to 1,005 s each on 16 vCPUs (AMD EPYC, Intel Xeon).", "r²SCAN response to a field in VASP, 4 runs (100 to 103 atoms): 1,293 to 1,654 s each on 16 vCPUs (AMD EPYC, Intel Xeon).", "r²SCAN+rVV10 force constants in VASP, 4 runs (100 to 103 atoms): 439 to 705 s each on 16 vCPUs (AMD EPYC, Intel Xeon).", "r²SCAN+rVV10 elastic constants in VASP, 6 runs (100 to 103 atoms): 569 to 1,002 s each on 16 vCPUs (AMD EPYC, Intel Xeon).", "HSE06 levels in VASP, 4 runs (100 to 103 atoms): 110 to 322 s each on 16 vCPUs (AMD EPYC).", "r²SCAN optical spectrum in VASP, 4 runs (100 to 103 atoms): 370 to 783 s each on 16 vCPUs (AMD EPYC, Intel Xeon)."]}